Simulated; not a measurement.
{"formula": "CaV0.25Fe0.75O3", "space_group": "Pnma", "property": "random alloy", "of": {"alloy": "CaV1-xFexO3", "x": 0.75}, "method": {"name": "r²SCAN+U (U = 2.5 eV on Fe and 1 eV on V) on a special quasirandom cell of 80 atoms, at 0 K and without the entropy of mixing", "program": "The DFT code, and icet 4.0 for the arrangement", "known_error": "We have no test on such alloys, and in our tests on eight alloys of two metals, the mixing energy missed the measured or fitted one by 17 meV per atom on average, and by 48 in Cu–Au."}, "notes": ["In our tests two codes' mixing energies differed by up to 1.3 meV per atom, which here would be 0.03 eV in the interaction parameter.", "r²SCAN+U can choose the wrong magnetic order for an end member, or give one to a crystal that really has none.", "The cell holds only 4 V atoms, so it is a rough stand-in for a random alloy.", "The distances are means over each shared site's 6 nearest atoms.", "The formation energy is relative to fcc Ca, Fe's fitted energy, V's fitted energy and O₂'s fitted energy."], "caution": "Some of these results are doubtful; see the notes after them.", "values": {"mixing_energy_meV_per_atom": -46.3, "interaction_parameter_eV_per_shared_site": -1.234, "formation_energy_eV_per_atom": -2.455, "net_spin_moment_μB_per_atom": 0.65, "mean_sizes_of_spin_moments_in_atomic_spheres_μB": {"Fe": 3.61, "V": 0.08, "O": 0.08}, "density_g_per_cm3": 4.35, "volume_Å3_per_atom": 10.89, "volume_above_vegards_law_percent": 1.5, "mean_nearest_neighbour_distances_Å": {"V–O": 1.9, "Fe–O": 1.96}}, "structure": {"cell": {"a": 5.42, "b": 7.542, "c": 5.329}, "sites": [["Ca", "4c", 0.0444, 0.25, 0.4911], [{"V": 0.25, "Fe": 0.75}, "4a", 0, 0, 0], ["O", "4c", 0.4845, 0.25, 0.5735], ["O", "8d", 0.209, 0.5385, 0.7106]], "relaxed_in": "r²SCAN+U", "starting_structure": "one between the relaxed CaVO3 and CaFeO3, both begun in the structure of CaVO3, which is a calculated one from the Materials Project"}, "ground_state": {"method": "r²SCAN+U", "program": "dft", "energy_above_hull_meV_per_atom": 31}, "notes_on_the_results": {"notes": ["The cell has no gap in r²SCAN+U, so HSE06 wasn't run.", "Among measured and predicted phases the hull is of CaFeO3 (Pnma), Ca5V3O12(O2) (P6_3/m), Ca6Fe7V3O24 (I-43d) and Ca2Fe2O5 (Pnma), and lies 77 meV per atom below the end members in this structure, from which the mixing energy is taken.", "The mixing energy takes the end members on the cell's own k-points, and would be −46.4 meV per atom with them on their usual meshes. In our tests on small cells of metals, the k-points left errors of up to 4 meV per atom in the mixing energy.", "The cell's spins were started in the ferromagnetic order that was found for CaFeO3, with its ions' orbitals filled as in the end members. Another cell, which was started in CaVO3's order, gave a mixing energy of −41.9 meV per atom, at x = 0.75. No other start was tried, so a lower state may exist, and a real alloy's spins may be disordered. The mixing energy is taken from each end member's own lowest state, which for CaVO3 is antiferromagnetic.", "The cell comes out as a metal with its U, which suits insulators: a U favours moments, and an order of charges or orbitals that would open a gap can be missed.", "A U can give moments to a compound with one d electron that really has none, as it does the metal SrVO₃, and VO₂, whose ions really pair. An end member here has similarly small moments, so the alloy's values may share that doubt.", "The structure is the supercell's average, in CaVO3's symmetry, and the atoms lie up to 0.19 Å from its sites. A learned potential took the relaxation's first steps, and DFT finished it."]}, "run_times": {"this_property": ["r²SCAN+U single point, 5 runs (20 atoms): from 13 s (150 k-points, light settings) to 21 s (36 k-points, spin-polarised) on 4 vCPUs (AMD EPYC), summing to 77 s.", "r²SCAN+U single point, 23 runs (spin-polarised): from 10 s (20 atoms, 192 k-points, light settings) to 60 s (40 atoms, 96 k-points, light settings) on 16 vCPUs, summing to 10 min.", "r²SCAN+U search for the lowest filling of the orbitals, 4 runs (20 atoms, 18 k-points, spin-polarised, light settings): 15 s to 5.1 min each on 4 vCPUs, summing to 6.0 min.", "r²SCAN+U relaxation, 2 runs (20 atoms, spin-polarised): 18 s (96 k-points, 10 steps) and 42 s (200 k-points, 8 steps) on 16 vCPUs (AMD EPYC).", "r²SCAN+U single point with band energies, 3 runs (20 atoms, 200 k-points, spin-polarised): from 16 s (bands at 10 k-points) to 32 s (bands at 181 k-points) on 16 vCPUs (AMD EPYC), summing to 73 s.", "The learned potential PET-OMat, first guess at the structure, which DFT may not use (20 atoms): 9 s on 4 vCPUs (AMD EPYC).", "r²SCAN+U single point, 14 runs (20 atoms): from 15 s (24 k-points, spin-polarised, light settings) to 46 s (54 k-points, spin-polarised) on 4 vCPUs (Intel Xeon), summing to 6.6 min.", "r²SCAN+U single point, 28 runs (spin-polarised): from 11 s (20 atoms, 150 k-points, light settings) to 17 min (80 atoms, 5×5×5 k-mesh) on 16 vCPUs, summing to 41 min.", "r²SCAN+U relaxation, 6 runs (spin-polarised): from 20 s (20 atoms, 96 k-points, 6 steps) to 11 min (80 atoms, 60 k-points, 5 steps) on 16 vCPUs, summing to 23 min.", "r²SCAN+U single point with band energies, 4 runs (20 atoms, 400 k-points, spin-polarised): from 27 s (bands at 205 k-points) to 57 s (bands at 86 k-points) on 16 vCPUs, summing to 2.7 min.", "The learned potential PET-OMat, relaxations of the shaken end members, with the choice of their supercell (80 atoms): 39 s on 4 vCPUs (AMD EPYC).", "icet and the learned potential PET-OMat, search for a special quasirandom structure, and its relaxation to start DFT from (80 atoms): 60 s on 4 vCPUs (AMD EPYC).", "r²SCAN+U relaxation, unconverged, 2 runs (80 atoms, 60 k-points, spin-polarised, 6 steps): 24 to 36 min each on 16 vCPUs (Intel Xeon).", "Together these used 38 vCPU-hours.", "Its runs, timed or not, include those on its pure end members."]}}